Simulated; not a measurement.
{"material": "PtSTe on MoSTe", "family": "stacked monolayers of transition-metal dichalcogenides", "design": {"first": "MoSTe", "second": "PtSTe"}, "what": "The band offsets of one monolayer on another. The barrier for an electron is the second sheet's conduction edge less the first's, and for a hole the first's valence edge less the second's. Where a sheet's two faces are of different elements, the one named last faces the other sheet. A polar sheet's free structure may be given either way up. No sheet's stability was tested. Structures are Cartesian, in Å.", "method": "Each free sheet is relaxed in r²SCAN+rVV10 within its structure type, after a rough relaxation in PBEsol. Its band edges against the vacuum are HSE06's, with r²SCAN's shift by spin–orbit coupling. A slightly strained common cell, relaxed in r²SCAN+rVV10, adds the dipole that joining makes. It stands for a twisted or incommensurate stack, on which the spacing and binding depend. The sheets' mixing of states and screening of each other are left out, as are excitons, and an alloy is one ordered cell. All is in VASP, without spin polarisation.", "check_against_measurements": {"summary": "Five measured barriers for electrons, all between dichalcogenides of Mo, W or Pt, were missed by 0.07 eV on average, and the difference between two that share a sheet by 0.13 eV, against 0.29 for predicting no change. Three are differences of excitons' energies that neglect their binding, so are probably too small (Baranowski 2017, Catanzaro 2023, Zhao 2024), one is converted from a valence offset (Li 2021, with Goryca 2019's gaps), and the only one from tunnelling spectra was missed by 0.26 eV (Zhang 2025). No polar sheet, no sheet of Zr, Hf or Pd, and no gap or binding energy was checked.", "properties": {"barrier for electrons": {"bar": "missed, with only five measured junctions and four independent changes, where it asks for six of each (their error in a change was 0.13 eV, against 0.29 for predicting none)", "least_change_taken_as_resolved": "0.3 eV"}}, "failed": {"barrier for holes": "an error in a change of 1.12 eV, against a bar of 0.35 and 1.07 for predicting no change, mostly through three doubtful measurements among nine"}}, "caution": "Some of these results are doubtful; see the notes after them.", "first": {"name": "MoSTe", "formula": "MoTeS", "structure_type": "trigonal prisms, like MoS₂", "edges_against_the_facing_vacuum_eV": {"r2SCAN": {"valence": -4.525, "conduction": -3.407}, "HSE06": {"valence": -4.752, "conduction": -3.243}, "HSE06_with_spin_orbit_shift": {"valence": -4.738, "conduction": -3.248}}, "edges_in_this_cell's_zone": ["0.06 Å⁻¹ from Γ", "K"], "gap_eV": 1.49, "least_direct_gap_eV": 1.747, "vacuum_rise_from_far_to_facing_side_eV": -1.564, "before_relaxing": {"symbols": ["S", "Mo", "Te"], "cell": [[3.1571, 0.0, 0.0], [-1.57855, 2.734129, 0.0], [0.0, 0.0, 17.622371]], "positions": [[-0.0, 1.822753, 7.0], [0.0, 0.0, 8.576602], [-0.0, 1.822753, 10.622371]]}, "relaxed": {"symbols": ["S", "Mo", "Te"], "cell": [[3.353592, 0.0, 0.0], [-1.676796, 2.904296, 0.0], [0.0, 0.0, 17.358721]], "positions": [[-0.0, 1.936197, 7.0], [-0.0, 0.0, 8.468787], [-0.0, 1.936197, 10.358721]]}}, "second": {"name": "PtSTe", "formula": "PtTeS", "structure_type": "octahedra, like CdI₂", "edges_against_the_facing_vacuum_eV": {"r2SCAN": {"valence": -4.989, "conduction": -3.911}, "HSE06": {"valence": -5.158, "conduction": -3.717}, "HSE06_with_spin_orbit_shift": {"valence": -4.976, "conduction": -3.746}}, "edges_in_this_cell's_zone": ["Γ", "K"], "gap_eV": 1.23, "least_direct_gap_eV": 1.786, "vacuum_rise_from_far_to_facing_side_eV": -1.621, "before_relaxing": {"symbols": ["S", "Pt", "Te"], "cell": [[3.4463, 0.0, 0.0], [-1.72315, 2.984583, 0.0], [0.0, 0.0, 17.243592]], "positions": [[-0.0, 1.989722, 7.0], [0.0, 0.0, 8.359818], [1.72315, 0.994861, 10.243592]]}, "relaxed": {"symbols": ["S", "Pt", "Te"], "cell": [[3.755893, 0.0, 0.0], [-1.877947, 3.252699, 0.0], [0.0, 0.0, 16.6527]], "positions": [[-0.0, 2.168466, 7.0], [-0.0, 0.0, 8.208981], [1.877947, 1.084233, 9.6527]]}}, "alignment": "type II, with electrons in PtSTe and holes in MoSTe, 1.11 eV apart", "barriers_from_first_into_second_eV": {"electron": -0.378, "hole": 0.118}, "stack": {"principal_strains": [[-0.0149, -0.0149], [0.0156, 0.0156]], "spacing_A": 3.899, "rigid_binding_meV_per_A2": 16.16, "rise_of_second_sheet_by_the_dipole_eV": 0.12, "before_relaxing": {"symbols": ["S", "Mo", "Te", "S", "Mo", "Te", "S", "Mo", "Te", "S", "Mo", "Te", "S", "Pt", "Te", "S", "Pt", "Te", "S", "Pt", "Te"], "cell": [[6.607061, 0.0, 0.0], [-3.303531, 5.721883, 0.0], [0.0, 0.0, 23.593421]], "positions": [[-0.0, 1.907294, 7.0], [0.0, 0.0, 8.468787], [-0.0, 1.907294, 10.358721], [-1.651765, 4.768236, 7.0], [-1.651765, 2.860942, 8.468787], [-1.651765, 4.768236, 10.358721], [3.30353, 1.907294, 7.0], [3.30353, 0.0, 8.468787], [3.30353, 1.907294, 10.358721], [1.651765, 4.768236, 7.0], [1.651765, 2.860942, 8.468787], [1.651765, 4.768236, 10.358721], [2.512353, 0.17, 16.593421], [3.61353, 2.077294, 15.38444], [1.411176, 2.077295, 13.940721], [-0.791177, 2.077295, 16.593421], [0.31, 3.984589, 15.38444], [-1.892354, 3.984589, 13.940721], [2.512353, 3.984589, 16.593421], [0.31, 0.17, 15.38444], [4.714707, 0.17, 13.940721]]}, "relaxed": {"symbols": ["S", "Mo", "Te", "S", "Mo", "Te", "S", "Mo", "Te", "S", "Mo", "Te", "S", "Pt", "Te", "S", "Pt", "Te", "S", "Pt", "Te"], "cell": [[6.607061, 0.0, 0.0], [-3.303531, 5.721883, 0.0], [0.0, 0.0, 23.890136]], "positions": [[-3.2e-05, 1.907667, 7.000335], [-0.000506, 0.000546, 8.484705], [-0.003661, 1.907015, 10.401588], [-1.650852, 4.768799, 7.0], [-1.651695, 2.861698, 8.486784], [-1.649466, 4.773837, 10.394264], [3.30421, 1.907623, 7.001041], [3.306002, 0.001099, 8.485925], [3.305482, 1.907735, 10.405895], [1.652238, 4.766994, 7.000223], [1.651995, 2.858636, 8.487565], [1.653484, 4.762644, 10.398536], [2.510473, 0.168899, 16.890136], [3.611941, 2.076829, 15.709289], [1.416262, 2.078948, 14.296468], [-0.790092, 2.077773, 16.889646], [0.309208, 3.983849, 15.702599], [-1.894701, 3.976744, 14.302148], [2.511308, 3.987131, 16.88979], [0.309028, 0.169806, 15.700125], [4.710551, 0.175384, 14.299073]]}}, "notes_on_the_results": {"warnings": ["One barrier is too near zero for this method to settle the type of alignment."]}, "run_times": ["r²SCAN+rVV10 relaxation of a free sheet in VASP, on 10×10 k-points (3 atoms): 472 s on 16 vCPUs (Intel Xeon).", "r²SCAN and HSE06 bands of a free sheet in VASP, on 18×18 k-points (3 atoms): 262 s on 16 vCPUs (Intel Xeon).", "r²SCAN bands of a free sheet with spin–orbit coupling in VASP, on 36×36 k-points (3 atoms): 470 s on 16 vCPUs (Intel Xeon).", "r²SCAN+rVV10 relaxation of a free sheet in VASP, on 8×8 k-points (3 atoms): 341 s on 16 vCPUs (Intel Xeon).", "r²SCAN and HSE06 bands of a free sheet in VASP, on 12×12 k-points (3 atoms): 122 s on 16 vCPUs (AMD EPYC).", "r²SCAN bands of a free sheet with spin–orbit coupling in VASP, on 24×24 k-points (3 atoms): 206 s on 16 vCPUs (Intel Xeon).", "r²SCAN+rVV10 search for the stack's spacing in VASP, on 4×4 k-points (21 atoms): 845 s on 16 vCPUs (AMD EPYC).", "r²SCAN+rVV10 relaxation of the stack in VASP, on 4×4 k-points (21 atoms): 680 s on 16 vCPUs (AMD EPYC).", "r²SCAN+rVV10 energy and dipole of the stack in VASP, on 4×4 k-points (21 atoms): 302 s on 16 vCPUs (AMD EPYC).", "r²SCAN+rVV10 energy and dipole of the stack's lower sheet in VASP, on 4×4 k-points (12 atoms): 224 s on 16 vCPUs (AMD EPYC).", "r²SCAN+rVV10 energy and dipole of the stack's upper sheet in VASP, on 4×4 k-points (9 atoms): 160 s on 16 vCPUs (AMD EPYC)."]}